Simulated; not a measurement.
{"formula": "Yb2Se3", "space_group": "Fddd", "property": "relaxed structure and formation energy", "method": {"name": "r²SCAN+rVV10", "program": "our DFT code", "known_error": "On compounds with a large volume per atom in our tests, it missed measured formation enthalpies by 0.06 eV per atom and volumes by 1.7% on average. Its competing phases and elements may have used any of our builds. Put on one zero, their energies agreed within 0.13 meV per atom in nine of ten, but about one magnetic run in fifty ended in another state."}, "notes": ["A learned potential took the relaxation's first steps, and DFT finished it. No distortion of lower symmetry was looked for, except any that an order of spins or orbitals brings, so the crystal may be unstable against one.", "The values with spin–orbit coupling rest on a further run, with no atom moved and the spins started along c. All the others leave it out. In our tests on six compounds, our DFT code and VASP differed by 0.01 eV per atom on average in the coupling's effect on the formation energy.", "The hull is built from a list of measured and predicted phases of these elements, in the same method. Most of those were relaxed by a learned potential and then loosely by DFT, which in a few left the potential's cell as it was.", "The states at the Fermi level are averaged over about 0.1 eV.", "A label such as Yb1 counts that element's sites, in the structure's order.", "The formation energy is relative to fcc Yb and trigonal Se.", "A real form can lie above another if it is made at high pressure or temperature. DFT can also misrank two forms, as r²SCAN puts rutile above anatase, and hcp Co above bcc.", "r²SCAN binds trivalent Yb too weakly, by about 0.6 eV for each Yb atom beyond its usual error, and divalent YbCl₂ by 0.4, in our tests against measurement. It also puts Yb's filled 4f levels too high, which narrows the gap of a compound of divalent Yb or closes it.", "r²SCAN+rVV10 can give a metal moments that are too large, or that the real one lacks, and can choose the wrong order."], "caution": "Some of these results are doubtful; see the notes after them.", "structure": {"origin_choice": 2, "cell": {"a": 8.013, "b": 11.293, "c": 24.292}, "sites": [["Yb", "16g", 0.125, 0.125, 0.0407], ["Yb", "16g", 0.125, 0.125, 0.3779], ["Se", "16e", 0.3679, 0.125, 0.125], ["Se", "32h", 0.1167, 0.3731, 0.2066]], "relaxed_in": "r²SCAN+rVV10", "before_relaxation": {"source": "a measured one from the Crystallography Open Database", "space_group": "Fddd", "origin_choice": 2, "cell": {"a": 8.018, "b": 11.272, "c": 23.961}, "sites": [["Yb", "16g", 0.125, 0.125, 0.0414], ["Yb", "16g", 0.125, 0.125, 0.3775], ["Se", "16e", 0.3706, 0.125, 0.125], ["Se", "32h", 0.1189, 0.3728, 0.2067]]}}, "values": {"formation_energy_eV_per_atom": -1.845, "energy_above_hull_meV_per_atom": 93, "cohesive_energy_eV_per_atom": 4.36, "band_gap_eV": 0.0, "states_at_fermi_level_per_eV_per_atom": 0.72, "unenhanced_sommerfeld_coefficient_mJ_per_K2_per_mol_of_atoms": 1.7, "density_g_per_cm3": 7.05, "volume_Å3_per_atom": 27.48, "magnetic_order": "antiferromagnetic", "kind_of_order_is_decided_in_this_method": false, "net_moment_μB_per_formula_unit": 0.0, "formation_energy_with_spin_orbit_eV_per_atom": -1.878, "band_gap_with_spin_orbit_eV": 0.0, "states_at_fermi_level_with_spin_orbit_per_eV_per_atom": 0.96, "dimensions_of_bonding": 3, "is_polar": false, "nearest_neighbours_Å": {"Yb–Se": 2.8}, "neighbours": {"Yb1": "6 Se (2 at 2.80, 2 at 2.81 and 2 at 2.83 Å) [YbSe₆ octahedron]", "Yb2": "6 Se at 2.82 Å [YbSe₆ octahedron, angles 87 to 95°]", "Se1": "4 Yb (2 at 2.82 and 2 at 2.83 Å)", "Se2": "4 Yb (1 at 2.80, 1 at 2.81 and 2 at 2.82 Å)"}, "shortest_distances_of_other_pairs_Å": {"Yb–Yb": 3.99}, "lowest_mixture_of_other_formulas": [{"formula": "Yb3Se4", "space_group": "C2/m", "share_of_atoms": 0.933, "formation_energy_eV_per_atom": -2.077, "structure_is_by_analogy": true}, {"formula": "Se", "share_of_atoms": 0.067}], "energy_above_that_mixture_meV_per_atom": 93}, "measured": ["Measured at 298 K: a = 8.018 Å, b = 11.272 Å and c = 23.961 Å (Assoud and Kleinke, Acta Crystallographica E, 2003; COD 2202290). The relaxed volume is 1.5% larger. In the measured cell, the relaxed fractional coordinates put every atom within 0.03 Å of its measured place.", "Measured: density 7.33 g/cm³ (orthorhombic).", "Measured: formation enthalpy -965.7 kJ/mol (298 K, direct synthesis calorimetry).", "Measured: volume 27.07 Å³/atom (298 K, diffraction)."], "notes_on_the_results": {"notes": ["Through its 6 Se, Yb1 shares edges with 8 Yb, and corners with 2 Yb (Yb–Se–Yb 176°). Through its 6 Se, Yb2 shares edges with 7 Yb, and corners with 4 Yb (Yb–Se–Yb 176 to 178°).", "Another structure of this formula, one built by analogy with a form of Dy₂Se₃, in space group Pnma, lies 18 meV per atom below the crystal. That structure has a formation energy of −1.863 eV per atom and 23.8 Å³ per atom, and is listed with 20 atoms in its primitive cell. On its own mesh of k-points, that structure's gap is zero in r²SCAN+rVV10 (a full calculation may find another magnetic order, and a gap that differs by about 1 eV).", "The relaxed crystal is itself among the listed phases, one from the Materials Project, and the Materials Project or the COD lists a sample in its space group.", "The magnetic order is undecided, since the lowest states are too close to rank with confidence.", "Spin–orbit coupling's change in the states at the Fermi level is so large that it may come from a sharp peak in the density of states, and is then unreliable.", "With an open 4f shell on Yb, the crystal may really have a gap: in our tests r²SCAN left none in NaYbS₂, to which HSE06 gave 2.2 eV."]}, "run_times": {"relaxation_and_ground_state": ["Our DFT code, r²SCAN+rVV10 single point, 59 runs: from 12 s (20 atoms, 75 k-points, light settings) to 2.6 min (20 atoms, 144 k-points, spin-polarised) on 16 vCPUs, summing to 62 min.", "Our DFT code, r²SCAN+rVV10 relaxation, 5 runs (20 atoms, spin-polarised): from 55 s to 2.6 min (both of those: 96 k-points, 4 steps) on 16 vCPUs (AMD EPYC), summing to 7.8 min.", "Our DFT code, r²SCAN+rVV10 single point with band energies (20 atoms, 144 k-points, bands at 77 k-points, spin-polarised): 2.0 min on 16 vCPUs (AMD EPYC).", "Our DFT code, r²SCAN+rVV10 single point with density of states (20 atoms, 48 k-points, 384-point k-mesh for the density of states, spin-polarised): 97 s on 16 vCPUs (AMD EPYC).", "Our DFT code, r²SCAN+rVV10+SOC single point with density of states (20 atoms, 48 k-points, 384-point k-mesh for the density of states): 4.7 min on 16 vCPUs (AMD EPYC).", "Together these used 21 vCPU-hours."]}}